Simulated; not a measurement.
{"step": "Ti(CH3)Cl3* → Ti(CH2)Cl3* + H*", "face": "C54-TiSi₂(131)", "about": "Part of a network of reactions for the thermal atomic layer deposition of TiSi2 on itself. The slab was cut from the crystal at rev-vdW-DF2's lattice (a = 4.805, b = 8.267, c = 8.541 Å), and is 7.5 Å thick, with its lowest 50% of atoms held and Si and Ti outermost. In rev-vdW-DF2 its surface energy is 10% above that of the lowest face that was tried, (111), at chemical potentials midway between those of the film's equilibria with its two neighbouring solids. In rev-vdW-DF2's tests of this slab with Cl, CO and an adatom, a finer k-mesh than the energies' moved an energy of adsorption by up to 0.01 eV (0.8%), a wider cell (where the site was the same) by 0.008 eV (0.5%), and more held layers by 0.01 eV (0.7%), where the percentages are of those energies' mean size. By rev-vdW-DF2's static energies this ending would take up more Si even at the film's Si-poor limit, so a lone fragment here binds to a face that would probably be partly covered. The film is taken to be this form of the crystal, though it may grow in another, or be amorphous.", "method": "Plane-wave PAW DFT in our DFT code. rev-vdW-DF2 made the structures and vibrations, from starts that learned potentials proposed, and r²SCAN+rVV10, optB88-vdW and RPBE are single points on those structures. optB88-vdW is close kin to rev-vdW-DF2, so their agreement shows little, and RPBE has no dispersion, so it binds large fragments too weakly. A star marks what is adsorbed. Each fragment is alone in its cell on a clean face, where a film that grows is crowded and rough. Energies are electronic, with no zero-point energy unless they say so. The slab is Ti24Si48, with its lowest 36 atoms held, in a cell of 1.11 nm² by 25 Å, with a dipole correction. Its k-mesh is 2×2 shifted for structures and 3×3 shifted for energies, which are extrapolated from a Gaussian smearing of 0.2 eV. Each energy had a search for lower electronic states. rev-vdW-DF2's also tested for a magnet, and the other methods have spin only where it found one. Wavenumbers are with the slab held still, so by the reduced mass the stretch of a bond to one of its atoms is too low, by up to about half where that atom is much the lighter. Reactants and products are each at their lowest found, and apart, from runs that aren't among those timed here. For a metal complex that any cycle doses, a whole silane, H2, O2, O3 and N2O, that is only among the forms in which it lands from the gas. Free molecules and solids were relaxed in rev-vdW-DF2 too, in cells and meshes of their own, and each method has one cutoff for them and the slab. Atoms count as bonded within 1.22 times the sum of their covalent radii plus 0.1 Å, and hollows of different stacking aren't told apart.", "search": "The learned potential PET-MAD began 18 scans and 40 guesses with the bonds half made, and refined the lowest, which it also tried at 24 other places. Another learned potential climbed from 32 copies of the lowest tops. DFT tried 3 of the lowest paths, and a lower one may exist. Moves between sites and conformers are taken to be faster than the step. One calculator jumped between all these structures, which is the likely cause of any warning on its trajectory's energy.", "known_errors": ["Against 15 barriers of small molecules on Ru, Rh, Ir and NiAl, derived from measurements (three are those of functionals that match molecular beams, one of them RPBE), the mean absolute error was 0.41 eV (46% of the mean size) in rev-vdW-DF2, 0.50 (55%) in r²SCAN+rVV10, 0.35 (39%) in optB88-vdW and 0.16 (18%) in RPBE. On average rev-vdW-DF2 put the 7 from the gas 0.56 eV (77%) too low, the 5 splittings on the surface 0.29 eV (31%) too low and the 3 recombinations 0.28 eV (22%) too high. In rev-vdW-DF2, 29 differences between them of over 0.2 eV (0.87 on average) were 58% off, and 86% had the right sign. So rev-vdW-DF2 missed our pass mark (0.2 eV and 25%, with differences under 50% off and 85% right in sign). RPBE met it. Trends between faces are barely tested. No measured case had a halogen, a precursor or a large ligand, or was on Mo or a silicide.", "In all 26 whole reactions that were checked against tabulated enthalpies (of metal halides, carbonyls and RuO₄), all four methods put the way from the gaseous precursor to the film too far uphill, by a mean 1.6 to 1.9 eV a molecule (47% to 57% of the mean size). Their spread doesn't show this error, and how it's shared among the steps is unknown.", "A random 162 steps were searched again on PET-MAD alone, about three times as hard and from another seed. In rev-vdW-DF2 its top was over 0.1 eV lower (about 14% of a typical barrier) in 24, and that much higher in 11. Only 10 of the lower ones were converged saddles that lead to the products, and those were at most 0.5 eV lower.", "As a test of the program alone, VASP made r²SCAN+rVV10 single points on the same structures for 1099 steps of smaller fragments without spin. Its barriers differed from our DFT code's by a mean 0.004 eV (0.6% of their mean size), and by at most 0.03."], "outcome": "The top is a saddle that was converged on DFT's forces, with a negative curvature along its mode. DFT relaxations from its two sides gave the structures before and after it. Those could stop at 0.05 eV/Å, so either may be a shelf and no true minimum.", "reaction_energy_eV": {"rev-vdW-DF2": -0.29, "r²SCAN+rVV10": -0.37, "optB88-vdW": -0.21, "RPBE": -0.04, "range": "0.33 eV, 145% of their mean size (0.16 eV without RPBE)", "signs": "agree"}, "in_rev-vdW-DF2": {"apart": {"Ti(CH3)Cl3*": "Ti to 3 Si and 2 Ti; C to 1 Ti; Cl to 1 Ti; Cl to 2 Ti", "Ti(CH2)Cl3*": "Ti to 2 Si and 3 Ti; C to 1 Si and 2 Ti; Cl to 1 Ti (×3)", "H*": "H to 2 Ti"}, "along_the_path": {"before": {"eV_against_the_top_on_the_structures_mesh": -1.1, "parting_C2–H4_Å": 1.12, "bonded": "Ti to 3 Si and 2 Ti; C to 1 Ti; Cl to 2 Ti; Cl to 1 Ti"}, "top": {"eV_against_the_top_on_the_structures_mesh": 0.0, "bonded": "Ti to 3 Si and 2 Ti; C to 1 Ti; H to 1 Si and 1 Ti; Cl to 2 Ti; Cl to 1 Ti"}, "after": {"eV_against_the_top_on_the_structures_mesh": -0.6, "parting_C2–H4_Å": 2.77, "bonded": "Ti to 3 Si and 2 Ti; C to 1 Si and 1 Ti; H to 1 Si and 1 Ti; H to 1 Ti; Cl to 2 Ti; Cl to 1 Ti"}}, "at_the_top": {"bonds_to_the_slab_Å": {"Ti1–Si(s)": [2.67, 2.77, 2.81], "Ti1–Ti(s)": [3.04, 3.06], "C2–Ti(s)": [2.03], "H4–Si(s)": [1.79], "H4–Ti(s)": [1.93], "Cl6–Ti(s)": [2.56, 2.6], "Cl8–Ti(s)": [2.5]}, "own_bonds_Å": {"Ti1–C2": 2.16, "C2–H3": 1.1, "C2–H5": 1.13, "Ti1–Cl6": 2.75, "Ti1–Cl7": 2.24, "Ti1–Cl8": 2.5}, "bader_charges_e": {"Ti1": 1.57, "C2": -0.73, "H3": 0.05, "H4": -0.33, "H5": -0.0, "Cl6": -0.66, "Cl7": -0.57, "Cl8": -0.64}, "work_function_eV": {"clean": 4.38, "with_it": 5.03}, "d_band_centre_of_the_bonded_atoms_when_clean_eV": 1.04, "largest_move_of_a_slab_atom_Å": 0.25, "wavenumbers_cm-1": "861i 54 74 97 98 124 140 169 189 199 218 239 275 361 386 455 517 582 717 797 1182 1280 2688 3017"}}, "doubts": ["Some of these results are doubtful; see the notes after them."], "notes_on_the_results": {"doubts": ["On PET-MAD the molecule broke as it landed in 24 of 112 tries, so it probably also has a faster way to split than this one."]}, "run_times": ["a search for a fragment's poses with the learned potential PET-MAD (80 atoms): 1,080 s on 16 vCPUs (AMD EPYC).", "a search for a step's saddles with the learned potential PET-MAD (80 atoms): 1,283 s on 16 vCPUs (Intel Xeon).", "rev-vdW-DF2 search for a saddle and its ends in our DFT code, with the learned potential PET-MAD choosing the steps, 2 runs (80 atoms): 786 to 1,485 s each on 16 vCPUs (AMD EPYC, Intel Xeon).", "rev-vdW-DF2 relaxation of a slab in our DFT code (72 atoms): 31 s on 16 vCPUs (AMD EPYC).", "rev-vdW-DF2 single point on a slab in our DFT code, with a search for lower electronic states, 3 runs (72 to 80 atoms): 14 to 344 s each on 16 vCPUs (AMD EPYC).", "r²SCAN+rVV10 single point on a slab in our DFT code, with a search for lower electronic states, 2 runs (72 to 80 atoms): 93 to 104 s each on 16 vCPUs (AMD EPYC).", "optB88-vdW single point on a slab in our DFT code, with a search for lower electronic states, 2 runs (72 to 80 atoms): 31 to 143 s each on 16 vCPUs (AMD EPYC, Intel Xeon).", "RPBE single point on a slab in our DFT code, with a search for lower electronic states, 2 runs (72 to 80 atoms): 39 to 40 s each on 16 vCPUs (Intel Xeon).", "searches for saddles and their ends with a learned potential, and not DFT (80 atoms): 16 s on one shared H100.", "rev-vdW-DF2 force constants of an adsorbate by finite differences in our DFT code, 2 runs (80 atoms): 388 to 504 s each on 16 vCPUs (Intel Xeon)."]}